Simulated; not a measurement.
{"formula": "Y6AuS5", "space_group": "C2/m", "property": "plasma frequency and Fermi velocity", "method": {"name": "r²SCAN", "program": "The DFT code and BoltzTraP2 26.3.1", "known_error": "In our tests on 28 metals, its plasma frequencies missed the measured ones by 13% in the median and were mostly too high, most of all in the magnets Fe and FeSn, at 1.7 and 2.6 times the measured."}, "notes": ["BoltzTraP2 interpolated the bands from 1810 irreducible k-points. The sums over the Fermi surface are at 300 K, without spin–orbit coupling. The plasma frequency is Drude's, unscreened. All electrons are taken to have one mean free path λ, which isn't calculated. Correlations that make electrons heavier are left out."], "values": {"plasma_frequency_eV": 2.52, "rms_fermi_velocity_1e5_m_per_s": 3.83, "resistivity_times_mean_free_path_1e-16_ohm_m2": 31.9, "lowest_plasma_frequency_eV": 2.13, "highest_plasma_frequency_eV": 2.77, "resistivity_times_mean_free_path_along_best_axis_1e-16_ohm_m2": 26.4, "resistivity_times_mean_free_path_along_worst_axis_1e-16_ohm_m2": 41.8}, "structure": {"cell": {"a": 6.866, "b": 11.893, "c": 6.857, "beta": 109.41}, "sites": [["Y", "4i", 0.2534, 0, 0.7479], ["Y", "8j", 0.2484, 0.3311, 0.7494], ["Au", "2a", 0, 0, 0], ["S", "2d", 0, 0.5, 0.5], ["S", "4g", 0, 0.3343, 0], ["S", "4h", 0, 0.1683, 0.5]], "relaxed_in": "r²SCAN", "starting_structure": "a calculated one from the Alexandria database"}, "ground_state": {"method": "r²SCAN", "program": "dft", "energy_above_hull_meV_per_atom": 0, "magnetic_order": "none"}, "notes_on_the_results": {"notes": ["The plasma frequency is 2.77 eV at 17° from the normal to the ab plane, 2.62 at 17° from a and 2.13 along b, with a root mean square of 2.52. On their own k-mesh, these sums have 0.36 states per eV and atom at the Fermi level.", "The resistivity times λ is 26.4 × 10⁻¹⁶ Ω m² at 15° from the normal to the ab plane, 31.1 at 15° from a and 41.8 along b, with a harmonic mean of 31.9."]}, "run_times": {"this_property": ["r²SCAN single point with band energies, 7 runs (12 atoms, 192 k-points): from 16 s (bands at 94 k-points) to 65 s (bands at 1,810 k-points) on 16 vCPUs (AMD EPYC), summing to 3.3 min.", "BoltzTraP2, band interpolation and Boltzmann transport, 4 runs (12 atoms, 5 bands): from 3 s (94 irreducible k-points) to 16 s (1,810 irreducible k-points) on 4 vCPUs (AMD EPYC), summing to 28 s.", "Together these used 54 vCPU-minutes."]}}